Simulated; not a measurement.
{"formula": "Tb2Pd2Pb", "space_group": "P4/mbm", "property": "vacancy", "of": {"defect": "Pb vacancy", "ends_as": "Pd on Pb's site, 4.8 Å from a vacancy of Pd", "charge": 0}, "method": {"name": "r²SCAN supercell, relaxed in a fixed cell", "program": "our DFT code", "known_error": "In 25 pure metals the vacancy's energy was 0.3 eV from the measured one on average and up to 1.1 eV off; no alloy or metallic compound was checked, and of magnetic compounds only two oxides, whose O vacancies were 0.3 and 0.9 eV too high."}, "notes": ["It is in a supercell of 60 atoms that repeats every 11.1 Å.", "The 4f electrons of Tb are held in the core, so their moments are left out, and their number can't change beside a vacancy.", "In the compound the chemical potential of Pb is at most its element's, and wherever it is lower, the vacancy costs less by as much.", "The values leave out spin–orbit coupling.", "The remaining notes are on the crystal's structure and ground state.", "Tb is calculated as trivalent, with its 4f electrons held in the core, so their moment and levels are left out. Its PAW file is pslibrary's, regenerated with an added f projector that was set by agreement with VASP.", "The ground state's values with spin–orbit coupling are our DFT code's without it, plus the changes that VASP finds in r²SCAN, since our DFT code can't add it with our PAW files that hold 4f electrons in the core."], "caution": "Some of these results are doubtful; see the notes after them.", "values": {"formation_energy_with_its_atom_put_in_its_element_eV": 1.84, "the_same_with_no_atom_moved_eV": 2.33, "element_as": "fcc Pb (space group Fm-3m)", "change_of_net_moment_without_4f_moments_muB": 0.0}, "structure": {"cell": {"a": 7.827, "c": 3.659}, "sites": [["Tb", "4g", 0.1731, 0.6731, 0], ["Pd", "4h", 0.3751, 0.8751, 0.5], ["Pb", "2b", 0, 0, 0.5]], "relaxed_in": "r²SCAN", "starting_structure": "a measured one from the Crystallography Open Database"}, "ground_state": {"method": "r²SCAN", "program": "our DFT code", "energy_above_hull_meV_per_atom": 0, "magnetic_order_without_4f_moments": "none"}, "notes_on_the_results": {"notes": ["The energy with no atom moved is rough, since it adds the gain by relaxing as found on the relaxation's coarser k-points.", "Relaxing moves the nearest atoms: 4 Pd by 0.03 Å inwards; 8 Tb by 0.12 Å inwards on average; 2 Pb by 0.02 Å outwards. One Pd atom moves into the empty site and leaves its own, so the defect is an antisite, 4.8 Å from a vacancy of Pd. The distances that shorten by 0.4 Å or more, to under 3.6 Å, are 3 Pd–Tb from 5.86 to 3.31 Å, 2 Pd–Tb from 7.79 to 3.33 Å, 1 Pd–Tb from 5.97 to 3.33 Å, 1 Pd–Pd from 3.66 to 3.06 Å, 2 Pd–Pd from 5.70 to 3.07 Å and 1 Pd–Pd from 7.19 to 3.08 Å.", "The final run's finer k-points raised the vacancy's energy by 0.22 eV, which is included. A learned potential (PET-OMat) gave DFT its first guess, and found no other low minimum by pushing the atoms around this vacancy. The potential also relaxed nearby atoms of other elements into the empty site. Only its lowest result was a further starting structure for DFT, with one Pd moved in from 4.8 Å away, though the nearest Pd lies at 3.1 Å. That led to the lowest form. A form with the site still empty could persist behind a barrier, which wasn't calculated. Such a search can miss a still lower form. Also relaxed: the same site from its first guess, 0.45 eV higher (its largest move is Pd's 0.05 Å)."]}, "run_times": {"this_property": ["The learned potential PET-OMat, relaxations of a supercell with a vacancy (59 atoms, 1 defect position): 26 s on 16 vCPUs (AMD EPYC).", "Our DFT code, r²SCAN relaxation in a fixed cell (59 atoms, 16 k-points, 4 steps): 31 s on 16 vCPUs (AMD EPYC).", "Our DFT code, r²SCAN single point, 5 runs: from 13 s (10 atoms, 882 k-points) to 1.8 min (59 atoms, 147 k-points) on 16 vCPUs (AMD EPYC), summing to 4.1 min.", "Our DFT code, r²SCAN single point (10 atoms, 96 k-points): 10 s on 4 vCPUs (AMD EPYC).", "Our DFT code, r²SCAN relaxation in a fixed cell, 2 runs (16 k-points, 4 steps): 74 s (60 atoms) and 1.7 min (59 atoms) on 16 vCPUs (Intel Xeon).", "Our DFT code, r²SCAN single point, 3 runs (59 atoms): from 3.9 min (16 k-points, spin-polarised) to 8.4 min (147 k-points) on 16 vCPUs (Intel Xeon), summing to 18 min.", "Together these used 6.9 vCPU-hours.", "Its runs, timed or not, include those on the perfect crystal, but not any shared ones behind its element's energy.", "Besides those, the learned potential PET-OMat, relaxations with an atom of another element moved into the empty site: 7 min on 16 vCPUs (AMD EPYC), for 64 vacancies at once."]}}